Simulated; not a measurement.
{"material": "amorphous Si₆₇Al₃₃ oxynitride with 37% N", "nominal_atomic_percent": {"Al": 12.95, "N": 22.48, "O": 38.28, "Si": 26.29}, "how_its_cells_were_made": "The learned potential PET-MAD-S 1.6 cooled 6 melts of about 102 atoms (starting temperature 3800 to 4400 K) at 85 to 96 K/ps, with its pressure corrected to DFT's, to 45% of their starting temperature, and then to 300 K in a few ps. VASP, in r²SCAN+rVV10 without spin, then relaxed each glass's atoms and volume at 0 K. Springs kept the hot anions from pairing. So fast a quench leaves more disorder than a real glass has, and the composition may really crystallise or unmix.", "cell": "Number 6 of 6. One cell's values scatter about the glass's.", "atoms_in_the_cell": {"Al": 13, "N": 23, "O": 39, "Si": 27}, "structure": {"method": "A learned potential's quench, last relaxed in r²SCAN+rVV10 by our DFT code.", "cubic_cell_side_angstrom": 10.588, "positions_angstrom": {"Al": [[7.39, 6.97, 4.24], [7.66, 1.62, 2.04], [4.3, 4.66, 8.55], [1.06, 3.9, 9.85], [1.89, 5.19, 1.75], [3.6, 3.98, 4.53], [1.04, 8.23, 1.95], [1.96, 2.19, 1.97], [2.54, 1.05, 8.24], [6.51, 9.74, 9.19], [0.16, 2.66, 6.81], [3.5, 2.84, 10.51], [2.91, 10.52, 0.91]], "N": [[8.22, 9.12, 9.44], [1.11, 6.57, 3.04], [7.73, 2.98, 8.82], [6.49, 1.95, 6.52], [0.4, 9.5, 8.75], [10.2, 4.3, 3.12], [3.99, 0.76, 7.14], [0.99, 5.77, 0.08], [5.0, 3.39, 9.67], [9.25, 5.94, 1.55], [7.78, 10.51, 4.97], [3.37, 5.92, 0.93], [9.05, 0.38, 2.44], [6.49, 9.83, 7.32], [0.82, 9.51, 3.19], [8.7, 8.01, 6.8], [9.92, 3.41, 0.3], [5.85, 6.77, 5.36], [2.86, 8.03, 4.68], [1.08, 1.09, 7.11], [5.04, 0.89, 4.47], [0.44, 9.13, 5.8], [0.77, 1.81, 3.34]], "O": [[0.75, 3.67, 5.53], [4.42, 6.33, 9.18], [5.91, 0.9, 9.05], [9.35, 6.86, 4.46], [3.96, 9.96, 2.2], [3.52, 1.63, 1.2], [3.17, 2.6, 5.38], [5.32, 8.96, 4.18], [2.27, 7.58, 9.1], [4.73, 6.78, 2.98], [2.14, 8.86, 0.69], [2.79, 10.36, 9.56], [7.25, 4.58, 6.5], [1.19, 0.66, 1.24], [2.56, 4.83, 9.0], [3.07, 5.55, 4.93], [7.06, 2.4, 3.74], [4.67, 4.7, 6.9], [2.29, 2.39, 9.31], [6.59, 0.02, 2.6], [2.58, 0.11, 4.87], [7.48, 5.34, 3.64], [9.42, 6.66, 9.28], [2.28, 3.85, 3.21], [9.43, 1.07, 9.71], [9.22, 10.5, 7.36], [5.43, 4.15, 4.56], [9.05, 2.63, 6.43], [6.89, 6.92, 8.71], [10.35, 8.13, 0.75], [0.75, 6.56, 5.84], [6.85, 1.73, 0.53], [5.39, 4.37, 2.12], [10.5, 3.33, 8.49], [6.04, 6.49, 0.65], [2.03, 3.57, 0.83], [7.83, 8.36, 3.27], [7.82, 3.53, 1.95], [5.37, 8.71, 9.96]], "Si": [[9.3, 2.7, 9.51], [4.89, 5.89, 1.64], [5.83, 5.15, 5.91], [6.63, 1.32, 4.95], [6.62, 4.05, 3.2], [1.92, 6.61, 4.68], [7.99, 9.94, 3.32], [5.68, 7.14, 9.8], [5.08, 10.26, 3.27], [0.18, 0.41, 2.6], [8.35, 7.63, 8.55], [6.36, 2.42, 9.76], [9.46, 10.17, 9.12], [1.8, 9.01, 9.65], [10.02, 6.01, 3.12], [0.72, 3.33, 3.99], [2.62, 6.21, 9.97], [3.66, 1.1, 5.5], [5.63, 0.72, 7.39], [9.28, 4.2, 1.62], [0.32, 10.22, 7.11], [1.75, 9.37, 4.6], [10.1, 6.63, 0.2], [10.11, 7.64, 5.81], [7.93, 9.68, 6.49], [7.67, 3.09, 7.08], [4.58, 7.54, 4.42]]}}, "density": {"method": "The volume that VASP's r²SCAN+rVV10 gave after the learned potential's quench.", "known_error": "It was 4% from the measured density (root mean square) in 45 oxide glasses and dense films.", "g_per_cm3": 2.87}, "thermal_conductivity": {"method": "Calculated by the harmonic theory of Allen and Feldman, in r²SCAN+rVV10 without spin, by our plane-wave PAW DFT code. That relaxed the cell's atoms again at its volume, to 0.003 eV/Å, and found its force constants by perturbation theory, at 500 eV and Γ. They were interpolated to 4×4×4 wavevectors, with the long-ranged forces of the Born charges. A mode's diffusivity sums its couplings to the others by the heat flux, and we gave that sum's delta function a Gaussian's standard deviation of 1.6 meV, which is four spacings of the lower half of the modes. The modes have Bose–Einstein statistics, and the structure is frozen at every temperature. Anharmonicity, the long free paths of sound waves, any electrons' heat and a film's interfaces are left out.", "known_error": "It usually reads low, and it failed its check on films. For about 55 bulk oxide glasses at room temperature, it gave a median 0.8 of the measured value, and 0.65 to 1.1 for eight in ten. About a quarter of those were measured as diffusivities, which we multiplied by our own heat capacities. For 19 oxide and nitride films the median was 0.8 too, but that range was 0.5 to 1.6, and it predicted the changes between one laboratory's films no better than assuming none. In–Zn and In–Ga–Zn oxides read 0.45 to 0.75, and no oxide of Hf or Zr could be checked. Other temperatures are nearly unchecked, and the cold values can be much lower still, as Si₃N₄'s was at 100 K.", "cautions": ["Some of these results are doubtful; see the notes after them."], "at_300_k_w_per_m_k": 1.17, "along_x_y_and_z_at_300_k_w_per_m_k": [1.23, 1.21, 1.08], "by_temperature_w_per_m_k": {"100 K": 0.46, "150 K": 0.716, "200 K": 0.912, "250 K": 1.06, "300 K": 1.17, "400 K": 1.32, "500 K": 1.41, "600 K": 1.47}, "notes_on_the_results": {"cautions": ["In this cell, halving or doubling the Gaussian changes the value at 100 K by 12%."]}}, "dielectric_response": {"method": "Perturbation theory in r²SCAN+rVV10 by our DFT code, on a shifted 2×2×2 mesh, with the ions' part from the harmonic modes at Γ. One soft mode can dominate that part in a cell.", "known_error": "These weren't themselves checked against measurements. In 356 oxide cells both constants were a median 2% above those of a method in VASP, whose static constant erred by about 25% against measured oxides. That one was 1.6 to 1.8 times too high for five of nine films with much La or Zr, and only 0.4 to 0.6 of the four highest measured constants, those of Nb₂O₅, SrTa₂O₆, LaLuO₃ and a bismuth borate.", "electronic_dielectric_constant": 3.05, "static_dielectric_constant": 6.72, "mean_born_charges_e": {"Al": 2.78, "N": -2.17, "O": -1.87, "Si": 3.2}}, "run_times": ["r²SCAN+rVV10 relaxation, perturbation theory with a field and Allen–Feldman sums in our DFT code (102 atoms): 382 s on 16 vCPUs (AMD EPYC)."]}